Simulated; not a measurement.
{"formula": "CsNbWO6", "space_group": "Imma", "property": "electric field gradients and quadrupole couplings", "method": {"name": "r²SCAN", "program": "dft", "known_error": "In our tests on 74 crystals, 83 quadrupole couplings of various elements lay typically 10% from the measured ones, and within 25% four times in five, though small ones can be far off."}, "notes": ["The gradients are for atoms at rest. Vzz is the tensor's principal value of largest size. A coupling is the size of eQVzz/h, for the isotope's tabulated quadrupole moment Q (Stone, IAEA, INDC(NDS)-0833, 2021). A site's number counts its element's sites in the structure's order.", "Spin–orbit coupling is left out, which can move the gradients at and beside W. In our tests it moved some heavy elements' by next to nothing, and Bi's in Bi₂Se₃ by over half.", "We haven't compared a gradient at W with measurement, so the known error doesn't cover it.", "The remaining notes are on the crystal's structure and ground state.", "In a wide-gap oxide of Ti, V, Nb, Ta, Mo or W, the gap in r²SCAN is typically 0 to 15% below the measured edge of absorption, by our tests.", "With spin–orbit coupling a gap in r²SCAN is usually too narrow, so it needn't be nearer the real one than the gap without."], "values": {"sites": {"Cs": {"Vzz_1e21_V_per_m2": -0.26, "asymmetry": 0.54, "isotope": "133Cs", "quadrupole_coupling_size_MHz": 0.021, "highest_NQR_line_MHz": 0.004}, "Nb": {"Vzz_1e21_V_per_m2": -6.14, "asymmetry": 0.49, "Vzz_axis": "at 15° to its shortest bond (to O)", "isotope": "93Nb", "quadrupole_coupling_size_MHz": 47.5, "highest_NQR_line_MHz": 7.75}, "W": {"Vzz_1e21_V_per_m2": 14.6, "asymmetry": 0.52}, "O1": {"Vzz_1e21_V_per_m2": 3.28, "asymmetry": 0.1, "isotope": "17O", "quadrupole_coupling_size_MHz": 2.03, "highest_NQR_line_MHz": 0.608}, "O2": {"Vzz_1e21_V_per_m2": 0.47, "asymmetry": 0.68, "isotope": "17O", "quadrupole_coupling_size_MHz": 0.289, "highest_NQR_line_MHz": 0.08}, "O3": {"Vzz_1e21_V_per_m2": -1.74, "asymmetry": 0.66, "isotope": "17O", "quadrupole_coupling_size_MHz": 1.08, "highest_NQR_line_MHz": 0.301}}}, "structure": {"cell": {"a": 7.312, "b": 7.383, "c": 10.416}, "sites": [["Cs", "4e", 0, 0.25, 0.6274], ["Nb", "4a", 0, 0, 0], ["W", "4c", 0.25, 0.25, 0.25], ["O", "4e", 0, 0.25, 0.3074], ["O", "4e", 0, 0.25, 0.9372], ["O", "16j", 0.1895, 0.0688, 0.1277]], "relaxed_in": "r²SCAN", "starting_structure": "a calculated one from the Materials Project"}, "ground_state": {"method": "r²SCAN", "program": "dft", "energy_above_hull_meV_per_atom": 0, "magnetic_order": "none"}, "notes_on_the_results": {"notes": ["By Löwdin's projections, Nb's d orbitals hold 2.99 electrons, and dxy + dx²−y² − (dxz + dyz)/2 − dz² is −0.06, with z along the axis of Vzz. These counts move charge from anions to cations, so they compare only between sites with like neighbours, and to about 0.03 electron. A positive imbalance makes Vzz more positive, but uneven p orbitals, which aren't counted, often outweigh it."]}, "run_times": {"this_property": ["r²SCAN single point with electric field gradients (18 atoms, 5×5×5 k-mesh): 17 s on 4 vCPUs (Intel Xeon).", "r²SCAN single point (18 atoms, 5×5×5 k-mesh): 10 s on 4 vCPUs (AMD EPYC).", "Together these used 1.8 vCPU-minutes."]}}